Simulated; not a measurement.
{"formula": "Ca3Ni4Cu2", "space_group": "C2/m", "property": "optical response and colour of a metal", "method": {"name": "r²SCAN", "program": "dft", "known_error": "In our tests on 21 metals, its reflectance near 633 nm missed the measured one by 4 percentage points in the median, but by 19 to 28 in copper, TiN and AuAl₂, and in an earlier test by 38 in VN."}, "notes": ["The spectrum is that of independent particles, without local fields or spin–orbit coupling. The free electrons' damping isn't calculated, but taken as 0.1 eV. The transitions between bands are smeared by 0.1 eV, and their lifetimes, which would smooth peaks and dips, are left out.", "A reflectance is a flat surface's at normal incidence, and the colour is that of its mirror reflection in daylight. They and ε are means over polarisations. The film is free-standing and has that mean ε, and the sunlight is AM1.5G. The sphere is far smaller than the wavelength, and a value for a range is a mean over photon energy.", "r²SCAN puts the filled d bands of Cu too high, so any transitions from them begin too low, in a true metal by some tenths of an eV.", "The lowest plasmon is taken as the first energy at which ε₁ rises through zero with an ε₂ under 2, or under 5 if that zero is sharp. The strongest peak of energy loss can lie far higher."], "values": {"unscreened_plasma_energy_of_free_electrons_eV": 3.49, "least_unscreened_plasma_energy_over_polarisations_eV": 2.99, "polarisation_of_plasmon_and_onset": "in the direction in which the crystal conducts best", "lowest_plasmon_eV": 7.83, "interband_onset_eV": null, "reflectance_percent": {"450 nm": 50, "550 nm": 54, "633 nm": 56, "650 nm": 57}, "permittivity_at_633_nm": {"ε1": -4.9, "ε2": 14}, "interband_ε2": {"0.5 eV": 49, "0.75 eV": 40, "1 eV": 33, "1.25 eV": 25, "1.5 eV": 21, "2 eV": 13, "3 eV": 10, "5 eV": 4.3}, "plasmonic_quality_−ε1/ε2_at_633_nm": 0.35, "colour_CIELAB": {"L*": 79, "a*": 1, "b*": 3, "C*": 3}, "sunlight_absorbed_by_an_opaque_piece_percent": 42, "daylight_through_a_10_nm_film_percent": 34, "width_of_hyperbolic_range_eV": 0.0, "absorption_of_a_small_sphere_in_water_um2_per_um3": {"400 to 700 nm": 19, "700 to 1350 nm": 5.2}, "mean_interband_ε2_from_800_to_2500_nm": 32}, "structure": {"cell": {"a": 9.946, "b": 4.09, "c": 7.953, "beta": 102.63}, "sites": [["Ca", "2a", 0, 0, 0], ["Ca", "4i", 0.3753, 0, 0.624], ["Ni", "4i", 0.0851, 0, 0.6331], ["Ni", "4i", 0.2469, 0, 0.9182], ["Cu", "4i", 0.3224, 0, 0.2278]], "relaxed_in": "r²SCAN", "starting_structure": "a calculated one from the Alexandria database"}, "ground_state": {"method": "r²SCAN", "program": "dft", "energy_above_hull_meV_per_atom": 14, "magnetic_order": "none"}, "notes_on_the_results": {"notes": ["The free electrons' plasma energy is 3.49 eV (4.0 along b, 3.4 at 41° from c and 3.0 at 29° from a). The plasmon is given for light polarised in the direction in which the crystal conducts best. With the transitions between bands, the lowest plasmon lies at 7.83 eV, where that polarisation's ε₁ rises through zero and ε₂, with the free electrons' part, is 1.6.", "For light polarised in the direction in which the crystal conducts best, the ε₂ of the transitions between bands is already over 1 at 0.3 eV, the lowest energy that is looked at, so no onset is given. A clear window, in which it stays under 1 just above the plasmon, is looked for only where the plasmon lies under 5 eV.", "At 633 nm, by axis, ε is −13 + 17i at 35° from c, −8.9 + 14i along b and 6.9 + 11i at 23° from a. Depending on the polarisation, the reflectance runs from 37 to 68%, a contrast of 31 points.", "The absorption of a small sphere of it in water has no strong, clear peak between 0.5 and 5 eV, but rises to 125 μm² per μm³ by 5 eV. The sphere's plasmon needs ε₁ near −3.5 and a small ε₂.", "From 0.78 eV to 3.61 eV, ε₁ is negative for one polarisation and positive for another, and that is the widest of several such stretches. But to count as hyperbolic it has to be larger in size than ε₂ in both, and no such range is 0.05 eV wide. Within that stretch it comes nearest at 1.48 eV, where ε is −16 + 21i along b and 7.7 + 11i at 19° from a."]}, "run_times": {"this_property": ["r²SCAN single point with independent-particle optics (9 atoms, 450 k-points, 225-point k-mesh for the optics, 154 bands, k·p interpolation between the k-points): 66 s on 16 vCPUs (AMD EPYC)."]}}